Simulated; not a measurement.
{"material": "amorphous SiO₂/largely crystalline HfO₂ with an oxide layer of 75% Sr and 25% Ga", "family": "dipole layers between amorphous silica and largely crystalline hafnia", "design": {"dopant": "Sr", "codopant": "Ga", "share": 25}, "added_cations_1e14_per_cm2": {"Ga": 1.81, "Sr": 5.44}, "method": "Learned potentials made this structure. NEP89 quenched the two films, and PET-MAD relaxed them, and then, with every mass set to 25 u, melted the middle of the stack at 5000 K, held it at 3200 K for 4.5 ps, cooled it to 1400 K in 9 ps and then to 100 K, and relaxed it. r²SCAN at 500 eV (PAW, Γ point, dipole correction) then relaxed it for up to 12 steps, towards 0.12 eV/Å. Atoms tagged 0 stayed where the potentials put them, and those tagged 2 moved as one body. The undoped stacks' and crystalline oxides' values were calculated beforehand in the DFT code, with the same PAW files. A threshold shift is the vacuum step of a blank, which is the same stack with a layer of HfO₂, less this stack's.", "check_against_measurements": "This method missed its check: for six elements, differences between mean shifts were 0.32 V off, where 0.25 was allowed and predicting no change gives 0.44. That supports a large change's direction, and not its size. The other quantities are unchecked. No measured shift was compared for Ga. Measured with Sr alone, in other stacks: the most negative of five caps of unknown dose (Kirsch et al., Applied Physics Letters, 2008), whose shifts were 0.25 to 0.6 V in size (Sivasubramani et al., VLSI Symposium 2007).", "limits": "There is no silicon channel, gate metal or fixed charge, and the layer was put at the interface by hand. The potentials have no explicit long-range electrostatics. PET-MAD's energies favour large dipoles more than r²SCAN's do, so it probably exaggerates differences between layers. The slab's free faces can set its gap. The melt's height is fixed by an assumed volume for each oxide, which the added thickness mostly repeats.", "note": "This is one small glass. Its step scatters from glass to glass by 0.6 to 1.2 V, depending on the layer, so only the mean of many is a prediction. A state's shares are as the DFT code divides it among the atoms, and another division would give other shares.", "zero_of_the_shifts": "The blank only adds HfO₂ to HfO₂, which should shift nothing, yet its vacuum step lies 0.26 ± 0.05 V from that of the stack with no layer, for an unknown cause. So the zero of these shifts is unsure by about that much, and those from the blank were mostly more negative than the measured ones.", "threshold_shift_of_all_cells_V": {"mean": -0.777, "standard_error": 0.074, "cells": 128, "mean_from_the_stack_with_no_layer": -0.512}, "r2SCAN": {"vacuum_step_hafnia_less_silica_eV": 0.851, "slab_gap_eV": 3.246, "highest_filled_state_shares": {"Si": 0.0, "O": 0.95, "Hf": 0.05, "Sr": 0.0, "Ga": 0.0}, "lowest_empty_state_shares": {"Si": 0.2, "O": 0.68, "Hf": 0.0, "Sr": 0.08, "Ga": 0.04}, "threshold_shift_V": -2.683, "largest_force_left_eV_per_angstrom": 0.093, "dopants": {"Ga": {"effective_coordination_number": 3.92, "oxygen_bond_angstrom": 1.86, "share_of_its_oxygens_on_Si": 0.29, "share_of_its_oxygens_on_Hf": 0.57}, "Sr": {"effective_coordination_number": 4.72, "oxygen_bond_angstrom": 2.515, "share_of_its_oxygens_on_Si": 0.61, "share_of_its_oxygens_on_Hf": 0.48}}, "Si_O_Si_bridges": 42, "oxygens_on_one_Si": 12, "O_O_bonds": 0}, "structure_from_the_learned_potentials": {"cell_angstrom": [10.5, 10.5, 29.0], "elements": "Si O O O O Si O Si O O O O O O O O Si O O O O Si Si O Si Si Si Si O O O O O O O O O Si O O O Si Si O O O Si O Si Si Si Si O O Si O O O O O O O Si Si O O Si Si O Si O O Hf O O O Hf O O Hf O Hf Hf Hf O O O Hf Hf Hf O O O O O O O O O O O Hf O Hf Hf O O O Hf Hf O Hf O Hf O O O O O Hf Hf O O O O O Hf O O O O Hf Hf O Hf O O O O O O O Hf Hf Sr O Ga O Sr Sr O Sr O O O Ga Sr O Sr O O", "tags": "11111001100110100000000001110111011111111100100110011011011010110000000121211111112121121212121212212222112111111121222221222111221221112222122211111111111111111", "positions_angstrom": [[2.558, 10.047, 11.072], [6.831, 4.457, 11.674], [0.838, 0.836, 18.033], [2.218, 8.559, 11.611], [4.002, 10.296, 10.375], [8.188, 0.898, 6.759], [1.486, 5.811, 5.11], [4.008, 1.336, 12.893], [2.487, 4.992, 14.362], [5.612, 6.841, 7.107], [10.018, 4.666, 8.37], [8.33, 3.568, 9.818], [10.156, 8.111, 12.289], [2.063, 1.444, 7.73], [8.664, 8.892, 10.388], [3.98, 1.221, 5.782], [5.26, 0.381, 6.352], [0.76, 6.857, 7.426], [5.217, 0.581, 7.953], [10.128, 4.132, 5.863], [8.543, 2.496, 7.086], [6.962, 6.324, 7.905], [1.515, 7.2, 6.02], [6.756, 0.891, 5.947], [4.861, 9.972, 9.061], [1.228, 4.756, 11.155], [9.533, 2.546, 10.316], [1.322, 0.866, 16.426], [9.312, 0.175, 5.785], [0.051, 3.624, 11.117], [8.696, 6.162, 10.899], [2.431, 3.916, 11.852], [3.102, 7.544, 6.233], [1.661, 7.742, 14.039], [5.12, 2.205, 11.917], [2.623, 0.704, 12.229], [6.289, 9.516, 9.725], [8.737, 7.703, 11.551], [1.439, 10.428, 9.996], [10.384, 1.796, 9.119], [6.649, 5.563, 9.308], [5.825, 3.542, 12.538], [1.259, 4.335, 5.824], [4.125, 8.691, 8.368], [1.565, 5.45, 9.728], [7.865, 5.227, 7.04], [2.407, 1.551, 6.1], [6.551, 3.329, 13.953], [1.195, 7.619, 12.506], [0.943, 5.465, 8.247], [9.067, 4.085, 7.119], [7.749, 9.151, 9.067], [0.229, 0.485, 15.332], [0.387, 9.993, 7.649], [7.832, 2.572, 14.794], [7.246, 2.538, 16.289], [1.448, 0.438, 5.404], [7.567, 7.884, 12.613], [3.391, 2.54, 13.832], [7.754, 7.709, 8.338], [8.968, 1.473, 11.333], [8.077, 10.421, 8.104], [7.697, 4.949, 10.39], [3.188, 4.08, 13.284], [0.643, 8.482, 5.467], [5.111, 9.277, 6.028], [0.287, 9.986, 6.026], [4.492, 8.036, 6.911], [2.027, 2.975, 5.366], [0.948, 0.635, 8.651], [1.867, 4.512, 7.327], [4.675, 4.652, 12.913], [8.41, 9.738, 22.351], [8.674, 2.751, 20.134], [4.53, 9.731, 23.837], [5.98, 2.746, 19.951], [9.99, 0.95, 19.734], [1.91, 2.392, 16.4], [8.658, 9.724, 20.208], [2.142, 6.276, 18.498], [5.96, 9.696, 19.867], [4.828, 7.916, 19.791], [0.576, 0.977, 23.448], [2.24, 9.69, 18.617], [7.295, 0.989, 22.068], [8.675, 6.227, 20.114], [7.309, 6.538, 16.248], [5.827, 0.984, 23.462], [7.435, 6.142, 18.38], [3.168, 6.222, 22.357], [3.473, 9.724, 20.25], [1.721, 9.724, 23.876], [5.999, 6.2, 19.988], [4.53, 6.226, 23.839], [3.439, 6.238, 20.211], [1.722, 6.222, 23.876], [2.346, 10.078, 16.483], [6.975, 6.238, 23.89], [1.725, 2.723, 23.875], [0.672, 6.266, 19.909], [4.58, 4.482, 21.874], [0.578, 7.975, 23.453], [4.576, 0.979, 21.876], [0.577, 4.474, 23.451], [2.24, 2.812, 18.554], [6.115, 7.81, 18.178], [4.533, 2.734, 23.831], [3.46, 1.04, 18.336], [7.396, 2.731, 18.367], [10.01, 8.045, 19.73], [3.453, 4.494, 18.274], [4.866, 1.006, 19.794], [6.254, 4.481, 18.16], [10.052, 4.475, 19.714], [9.823, 0.989, 21.864], [3.451, 2.754, 20.235], [9.827, 7.983, 21.869], [4.58, 7.974, 21.879], [9.78, 9.738, 23.822], [5.827, 4.484, 23.464], [8.413, 6.238, 22.357], [1.752, 6.454, 16.455], [7.298, 7.986, 22.071], [6.976, 2.735, 23.884], [6.973, 9.735, 23.881], [0.705, 2.665, 19.885], [4.878, 4.495, 19.741], [8.727, 8.111, 18.136], [2.049, 0.974, 22.06], [9.781, 6.232, 23.83], [6.137, 1.04, 18.174], [8.411, 2.738, 22.353], [3.166, 9.725, 22.358], [0.713, 9.795, 20.028], [7.34, 9.766, 18.355], [9.148, 3.499, 14.551], [9.825, 4.486, 21.868], [2.054, 7.973, 22.067], [7.298, 4.491, 22.073], [2.05, 4.474, 22.062], [8.643, 0.905, 18.229], [9.783, 2.734, 23.824], [5.829, 7.982, 23.466], [3.166, 2.726, 22.354], [4.922, 0.848, 16.096], [3.45, 7.99, 18.296], [2.899, 6.712, 15.085], [4.884, 0.275, 13.642], [0.124, 8.524, 15.988], [6.739, 6.016, 14.047], [1.072, 6.05, 12.106], [0.399, 4.397, 15.93], [8.808, 4.47, 18.098], [6.552, 9.563, 16.378], [0.983, 4.473, 18.2], [5.953, 7.843, 16.315], [7.044, 10.411, 12.383], [4.675, 7.13, 15.154], [10.336, 1.668, 13.309], [0.926, 8.122, 18.217], [8.049, 1.16, 14.063]]}, "structure_after_r2SCAN": {"cell_angstrom": [10.5, 10.5, 29.0], "elements": "Si O O O O Si O Si O O O O O O O O Si O O O O Si Si O Si Si Si Si O O O O O O O O O Si O O O Si Si O O O Si O Si Si Si Si O O Si O O O O O O O Si Si O O Si Si O Si O O Hf O O O Hf O O Hf O Hf Hf Hf O O O Hf Hf Hf O O O O O O O O O O O Hf O Hf Hf O O O Hf Hf O Hf O Hf O O O O O Hf Hf O O O O O Hf O O O O Hf Hf O Hf O O O O O O O Hf Hf Sr O Ga O Sr Sr O Sr O O O Ga Sr O Sr O O", "tags": "11111001100110100000000001110111011111111100100110011011011010110000000121211111112121121212121212212222112111111121222221222111221221112222122211111111111111111", "positions_angstrom": [[2.582, 10.128, 11.104], [6.841, 4.551, 11.708], [0.827, 1.007, 18.142], [2.208, 8.672, 11.696], [4.023, 10.314, 10.378], [8.188, 0.898, 6.759], [1.486, 5.811, 5.11], [4.011, 1.473, 12.949], [2.507, 5.159, 14.418], [5.612, 6.841, 7.107], [10.018, 4.666, 8.37], [8.388, 3.613, 9.898], [10.132, 8.196, 12.316], [2.063, 1.444, 7.73], [8.682, 8.93, 10.374], [3.98, 1.221, 5.782], [5.26, 0.381, 6.352], [0.76, 6.857, 7.426], [5.217, 0.581, 7.953], [10.128, 4.132, 5.863], [8.543, 2.496, 7.086], [6.962, 6.324, 7.905], [1.515, 7.2, 6.02], [6.756, 0.891, 5.947], [4.861, 9.972, 9.061], [1.274, 4.863, 11.176], [9.602, 2.59, 10.384], [1.321, 1.045, 16.55], [9.312, 0.175, 5.785], [0.146, 3.684, 11.12], [8.702, 6.238, 10.911], [2.516, 4.104, 11.878], [3.102, 7.544, 6.233], [1.595, 7.842, 14.108], [5.143, 2.33, 11.999], [2.669, 0.829, 12.207], [6.284, 9.495, 9.701], [8.726, 7.777, 11.573], [1.486, 10.441, 9.977], [10.392, 1.801, 9.146], [6.681, 5.557, 9.306], [5.858, 3.665, 12.62], [1.259, 4.335, 5.824], [4.125, 8.691, 8.368], [1.58, 5.509, 9.714], [7.865, 5.227, 7.04], [2.407, 1.551, 6.1], [6.602, 3.474, 14.02], [1.169, 7.721, 12.568], [0.943, 5.465, 8.247], [9.067, 4.085, 7.119], [7.75, 9.151, 9.073], [0.221, 0.625, 15.473], [0.387, 9.993, 7.649], [7.854, 2.735, 14.919], [7.248, 2.755, 16.396], [1.448, 0.438, 5.404], [7.542, 7.97, 12.616], [3.353, 2.678, 13.859], [7.754, 7.709, 8.338], [9.061, 1.542, 11.436], [8.077, 10.421, 8.104], [7.724, 4.999, 10.433], [3.211, 4.237, 13.35], [0.643, 8.482, 5.467], [5.111, 9.277, 6.028], [0.287, 9.986, 6.026], [4.492, 8.036, 6.911], [2.027, 2.975, 5.366], [0.948, 0.635, 8.651], [1.867, 4.512, 7.327], [4.716, 4.778, 13.01], [8.399, 9.956, 22.472], [8.67, 2.975, 20.245], [4.519, 9.949, 23.958], [5.98, 2.954, 20.073], [9.988, 1.158, 19.858], [1.887, 2.58, 16.503], [8.645, 9.935, 20.304], [2.143, 6.481, 18.64], [5.96, 9.908, 19.98], [4.828, 8.129, 19.916], [0.565, 1.194, 23.569], [2.241, 9.892, 18.749], [7.284, 1.207, 22.188], [8.67, 6.452, 20.215], [7.276, 6.74, 16.346], [5.816, 1.202, 23.582], [7.424, 6.345, 18.506], [3.156, 6.44, 22.478], [3.472, 9.938, 20.364], [1.71, 9.942, 23.996], [5.998, 6.413, 20.105], [4.519, 6.444, 23.959], [3.435, 6.449, 20.318], [1.711, 6.439, 23.996], [2.368, 10.276, 16.602], [6.964, 6.456, 24.01], [1.714, 2.941, 23.995], [0.673, 6.474, 20.044], [4.569, 4.7, 21.994], [0.567, 8.193, 23.573], [4.565, 1.197, 21.997], [0.566, 4.692, 23.572], [2.243, 3.025, 18.68], [6.126, 8.026, 18.3], [4.522, 2.952, 23.951], [3.451, 1.254, 18.461], [7.394, 2.942, 18.502], [10.004, 8.252, 19.854], [3.456, 4.697, 18.378], [4.862, 1.218, 19.92], [6.248, 4.691, 18.285], [10.046, 4.688, 19.839], [9.812, 1.206, 21.985], [3.446, 2.977, 20.348], [9.816, 8.201, 21.989], [4.569, 8.192, 22.0], [9.769, 9.956, 23.943], [5.816, 4.702, 23.584], [8.402, 6.456, 22.477], [1.746, 6.641, 16.56], [7.287, 8.204, 22.192], [6.965, 2.953, 24.004], [6.962, 9.953, 24.001], [0.702, 2.863, 19.991], [4.871, 4.703, 19.865], [8.75, 8.337, 18.219], [2.038, 1.192, 22.181], [9.77, 6.45, 23.95], [6.132, 1.248, 18.284], [8.4, 2.956, 22.473], [3.155, 9.943, 22.479], [0.711, 10.003, 20.154], [7.343, 9.989, 18.481], [9.18, 3.64, 14.652], [9.814, 4.704, 21.988], [2.042, 8.191, 22.188], [7.286, 4.709, 22.193], [2.038, 4.692, 22.182], [8.643, 1.132, 18.344], [9.772, 2.952, 23.945], [5.818, 8.199, 23.586], [3.154, 2.944, 22.474], [4.89, 1.032, 16.227], [3.462, 8.201, 18.404], [2.882, 6.883, 15.186], [4.862, 0.414, 13.73], [0.086, 8.695, 16.175], [6.66, 6.178, 14.178], [1.063, 6.168, 12.096], [0.389, 4.577, 16.075], [8.813, 4.691, 18.204], [6.519, 9.766, 16.477], [0.984, 4.688, 18.331], [5.928, 8.045, 16.445], [7.058, 10.516, 12.576], [4.652, 7.323, 15.25], [10.355, 1.813, 13.477], [0.939, 8.311, 18.354], [8.067, 1.31, 14.201]]}, "run_times": ["melt and quench of 2 cells with the learned potential PET-MAD, 64 runs (161 atoms): 2,079 to 7,228 s each on 4 vCPUs (AMD EPYC, Intel Xeon).", "r²SCAN relaxation, 128 runs (161 atoms): 100 to 903 s each on 16 vCPUs (AMD EPYC, Intel Xeon).", "HSE06 single point, 4 runs (161 atoms): 386 to 603 s each on 16 vCPUs (AMD EPYC)."]}